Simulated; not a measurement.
{"formula": "Nb3SBr7", "space_group": "P3m1", "property": "lattice thermal conductivity", "of": {"temperature_K": 300}, "method": {"name": "the phonons' Boltzmann equation with three-phonon, four-phonon and isotope scattering, and wave-like tunnelling between branches, on forces from r²SCAN+rVV10", "program": "The DFT code, phono3py 4.13 and FourPhonon 1.3, with our own scripts for the force constants", "known_error": "In our test of r²SCAN+rVV10 near 300 K on 14 crystals of layers or chains, and none of molecules, it was typically a factor of 1.4 from the measured value, and mostly too high."}, "notes": ["The crystal is taken as perfectly ordered, and any mixing of its elements on one kind of site, as in a solid solution, would usually lower the conductivity, and greatly if their masses differ widely.", "The conductivity is a mean over directions, for the perfect lattice as it is at 0 K, whether or not that survives to this temperature.", "The force constants were fitted to the forces in 128 randomly displaced supercells, with Born charges found by perturbation theory with r²SCAN.", "Across weak bonds the value is the least sure: in three layered crystals, other random supercells moved it by 11 to 24%, and the ratio of the best direction to the worst by up to 37%.", "The strongest bonds set the cubic forces' share, which says little of a loosely held atom.", "The carriers' medians are weighted by the heat that each mode carries, and that of the free path needn't be the product of the other two. These medians follow whichever modes still carry the heat, so more scattering can raise them.", "The carriers' speed along a direction is only its part that way, and the figures that name no direction are of the mean.", "Branches are counted from the lowest at each wavevector.", "The phonons' mesh has 891 wavevectors, and a listed mode's share of the heat is that of all its equivalent wavevectors together. The modes nearest Γ also stand for the longer waves that the mesh misses, so their shares, and those of the lowest frequencies, depend on the mesh.", "Tunnelling between branches is in the conductivity, and is left out of the shares of the heat and of the medians.", "An element's sites are numbered in the order in which the structure lists them.", "Wavevectors q are in the reciprocal axes of the conventional cell."], "caution": "The crystal's structure or ground state is in some doubt; see the notes after the results.", "structure": {"cell": {"a": 7.114, "c": 6.32}, "sites": [["Nb", "3d", 0.1347, 0.8653, 0], ["S", "1a", 0, 0, 0.2729], ["Br", "1b", "1/3", "2/3", 0.7775], ["Br", "3d", 0.5017, 0.4983, 0.2283], ["Br", "3d", 0.8308, 0.1692, 0.7324]], "relaxed_in": "r²SCAN+rVV10", "starting_structure": "a calculated one from the Materials Project"}, "values": {"conductivity_W_per_m_K": 4.2, "conductivity_by_axis_W_per_m_K": {"a": 5.6, "b": 5.6, "c": 1.3}, "isotopically_pure_conductivity_W_per_m_K": 4.2, "conductivity_in_100_nm_grains_W_per_m_K": 2.6, "conductivity_by_axis_within_one_100_nm_grain_W_per_m_K": {"a": 3.5, "b": 3.5, "c": 0.71}, "frequency_below_which_heat_is_carried_in_100_nm_grains_cm-1": {"50%": 46, "90%": 110}, "percent_of_heat_by_the_lowest_three_branches_in_100_nm_grains": 80, "lattice_thermal_diffusivity_mm2_per_s": 2.7, "isochoric_heat_capacity_MJ_per_m3_K": 1.54, "heat_carriers": {"median_free_path_nm": 56, "median_speed_km_per_s": 2.2, "median_lifetime_ps": 21, "percent_of_heat_capacity_that_carries_half_the_heat": 1.3}, "heat_carriers_along_the_best_direction": {"median_speed_km_per_s": 1.9, "median_lifetime_ps": 19, "percent_of_heat_capacity_that_carries_half_the_heat": 0.75}, "heat_carriers_along_the_worst_direction": {"median_speed_km_per_s": 1.4, "median_lifetime_ps": 37, "percent_of_heat_capacity_that_carries_half_the_heat": 0.21}, "frequency_below_which_heat_is_carried_cm-1": {"50%": 35, "90%": 83}, "percent_of_heat_by_frequency_cm-1": {"0 to 20": 14, "20 to 40": 41, "40 to 60": 28, "60 to 80": 6, "80 to 100": 4, "100 to 120": 1, "120 to 140": 2, "over 140": 3}, "percent_of_heat_by_branch": {"1": 26, "2": 29, "3": 32, "4": 1, "5": 1, "6": 3, "7 to 33": 8}, "modes_that_carry_the_most_heat": [{"branch": 3, "at": "q = (1/9, 0, 0)", "equivalent_wavevectors": 6, "frequency_cm-1": 27, "speed_km_per_s": 4.4, "lifetime_ps": 52, "percent_of_heat": 4.8}, {"branch": 3, "at": "q = (0, 1/9, 1/11)", "equivalent_wavevectors": 6, "frequency_cm-1": 28, "speed_km_per_s": 4.2, "lifetime_ps": 54, "percent_of_heat": 3.7}, {"branch": 2, "at": "q = (1/9, 0, 0)", "equivalent_wavevectors": 6, "frequency_cm-1": 16, "speed_km_per_s": 2.7, "lifetime_ps": 84, "percent_of_heat": 2.8}, {"branch": 3, "at": "q = (1/9, 0, 1/11)", "equivalent_wavevectors": 6, "frequency_cm-1": 28, "speed_km_per_s": 4.2, "lifetime_ps": 39, "percent_of_heat": 2.7}, {"branch": 2, "at": "q = (1/9, 0, 1/11)", "equivalent_wavevectors": 6, "frequency_cm-1": 17, "speed_km_per_s": 2.5, "lifetime_ps": 84, "percent_of_heat": 2.0}, {"branch": 3, "at": "q = (1/9, 1/9, 1/11)", "equivalent_wavevectors": 12, "frequency_cm-1": 46, "speed_km_per_s": 3.9, "lifetime_ps": 18, "percent_of_heat": 1.7}, {"branch": 3, "at": "q = (0, 1/9, 2/11)", "equivalent_wavevectors": 6, "frequency_cm-1": 30, "speed_km_per_s": 3.3, "lifetime_ps": 44, "percent_of_heat": 1.6}, {"branch": 2, "at": "q = (0, 1/9, 1/11)", "equivalent_wavevectors": 6, "frequency_cm-1": 18, "speed_km_per_s": 2.5, "lifetime_ps": 54, "percent_of_heat": 1.4}], "heat_capacity_weighted_anharmonic_linewidth_percent_of_frequency": 0.84, "cubic_forces_at_classical_thermal_displacements_percent_of_harmonic": 15, "four_phonon_percent_of_heat_carrying_phonons_scattering": 4, "tunnelling_percent_of_conductivity": 2}, "ground_state": {"method": "r²SCAN+rVV10", "program": "dft", "energy_above_hull_meV_per_atom": 0, "magnetic_order": "none"}, "notes_on_the_results": {"notes": ["The conductivity would be 5% higher without four-phonon scattering, and 4% lower in the relaxation-time approximation.", "Our own correction for the longest sound waves, which phono3py's mesh samples poorly, gives 10% of the conductivity.", "The grains' walls are taken to scatter every phonon. The conductivity in grains includes 0.09 W/(m K) of tunnelling, which was calculated again with the walls' scattering added to the modes' widths. The values by axis within one grain include tunnelling.", "By the fitted force constants, the lowest optical mode at Γ is 70 cm⁻¹, with 99% of its kinetic energy on Br (67% on Br2 and 31% on Br3); and the lowest mode of the waves that double the cell, at A, is 22 cm⁻¹, moving the atoms mostly perpendicular to c, with 64% of its kinetic energy on Br (29% on Br2 and 25% on Br3) and 32% on Nb. Under 40 cm⁻¹ the fit can be off by tens of cm⁻¹, and can hide a weak instability. A mode can be low because its atoms are heavy, so these shares needn't show which atom is held most loosely.", "A separate calculation of its harmonic spectrum, by frozen waves, found no imaginary mode at its own wavevectors.", "The remaining notes are on the crystal's structure and ground state.", "At its size, the gap in r²SCAN+rVV10 is typically 20 to 40% too narrow, by our tests, and can be under half the real one."]}, "run_times": {"this_property": ["Drawing of randomly displaced supercells: 2 s on 4 vCPUs (AMD EPYC).", "r²SCAN+rVV10 single point, 132 runs: from 8 s (33 atoms, 2×2×2 k-mesh) to 25 s (55 atoms, 12 k-points) on 16 vCPUs (AMD EPYC), summing to 30 min.", "r²SCAN DFPT permittivity and Born charges with their ground state (11 atoms, 5×5×5 k-mesh, further k-points of its own for the field's response): 13 s on 16 vCPUs (AMD EPYC).", "phono3py and FourPhonon, phonon Boltzmann transport with three-phonon scattering and randomly sampled four-phonon processes, after a fit of force constants to given forces (11 atoms, 891 three-phonon q-points): 4.6 min on 16 vCPUs (AMD EPYC).", "Together these used 9.2 vCPU-hours."]}}